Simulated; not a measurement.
{"material": "A free film of antipolar orthorhombic (Pbca) ZrO2 with (211) faces, 5 layers of cations thick, at its crystal's own lattice, with 4 × (O replaced by NH) on each face of the cell", "series": ["A free film of antipolar orthorhombic (Pbca) ZrO2 with (211) faces, 5 layers of cations thick, at its crystal's own lattice, with both faces ended alike. What changes is the ending.", "A free film of a compound in the phase antipolar orthorhombic (Pbca) with (211) faces, 5 layers of cations thick, at its crystal's own lattice, with 4 × (O replaced by NH) on each face of the cell. What changes is the compound."], "method": "Plane-wave PAW DFT in VASP 6.6.1, with static nuclei and a 600 eV cutoff, on a neutral periodic film of Zr40O72N8H8 with 14 Å of vacuum and a dipole correction. It was cut from the crystal's r²SCAN+rVV10 structure (indexed on a cell of 10.068, 5.263 and 5.085 Å at 90.0°, 90.0° and 90.0°), with a face of 7.318 × 12.447 Å at 88.8°. Energies are on a 1×1 k-mesh that is shifted off Γ. Levels are on a 2×2 one with Γ, which can miss a band's edge, and so are HSE06's energies, as differences from r²SCAN+rVV10's. One-shot HSE06 is HSE06's energy and levels on r²SCAN+rVV10's orbitals, without self-consistency. There is no vibrational energy, substrate or electrode. The learned potential PET-MAD, with an electrostatic term of ours, relaxed 847 arrangements of a face on 1 cut of the crystal, with the inside held, and then 48 whole films. It also relaxed 10 starts made from the forms that like films take at another thickness or strain, in a smaller cell or in a like compound. This film comes from such a start. With steps from PET-MAD, r²SCAN+rVV10 relaxed 8 structures, and this is the lowest that keeps the phase. The others ended +0.16, +0.41, +0.46, +0.49, +0.52, +0.52 and +0.62 eV from it. No larger cell was searched, and no other phase unless this film or a like one fell into it. Every atom was free, with no symmetry. The other functionals' values are single points on that structure and on its crystal's. By our own marks, a film keeps its phase if at most a twentieth of its middle layers' bonds break, as few are new, and as vectors they lie within 0.35 Å of the crystal's on average. A bond that moves by over 1.2 Å counts as broken.", "known_errors": ["We have no measured energy for this sort of ending.", "The crystals' ionisation energies in HSE06, one-shot or self-consistent, against 9 from photoemission on oxides and GaN: 7% off on average (our mark is 10%), and 3 are too large in size; the changes between them are 71% off (mark 50%), and 24 of 27 go the right way. This missed our marks.", "A search with twice the effort, from another seed, found a lower form, by over 0.02 J/m², in 3 of 34 films with an ending or moved ions that keep their phase. The largest gain was 0.09 J/m², or 8% of their mean surface energy.", "The records give the forms so found, but a film with no such start may have missed as much.", "With hydrogen on the faces, the levels depend on which of several nearly tied arrangements is lowest. In 33 of our first 94 watered films with several forms, those within 0.1 eV of each other differed by over 0.5 eV in the vacuum's step, and by up to 1.9 eV, or 30% of an ionisation energy.", "In PBEsol, Quantum ESPRESSO's energies for each area differ from VASP's by 1.1% on average, in 82 of our bare films.", "On average over the 319 of our bare ZrO2 films that had both, one-shot HSE06 differs from self-consistent HSE06 by 0.2% in the energy for each area, +0.05 eV (+0.6%) in the ionisation energy and +0.12 eV (+2.4%) in the gap."], "thickness_at_the_crystal's_density_nm": 1.48, "r²SCAN+rVV10_phase": "Of the 106 bonds that its middle has as cut, it has broken 0, and it has made 0 new. As vectors they lie 0.03 Å from the crystal's. The coordination there is 6.8. So it keeps its phase.", "energies": {"about": "The film's energy over that of its crystal and the gases, for the area of its two faces, so it's their mean. The cell takes up 8 NH3 and gives off 8 H2O, as free molecules at 0 K.", "surface_energy_J_per_m2": {"r²SCAN+rVV10": 2.205, "r²SCAN": 1.985, "PBEsol": 1.852, "LDA": 2.093, "one-shot HSE06": 1.827, "spread_as_percent_of_the_main_value": 17}, "the_compound's_usual_phase": "monoclinic (P2₁/c)", "the_film's_energy_over_that_phase's_crystal_and_the_gases_meV_per_cation": {"r²SCAN+rVV10": 647.6, "r²SCAN": 603.9, "PBEsol": 567.4, "LDA": 621.3, "one-shot HSE06": 573.8}, "its_own_crystal's_part_of_that_meV_per_cation": {"r²SCAN+rVV10": 21.0, "r²SCAN": 39.8, "PBEsol": 41.0, "LDA": 26.4, "one-shot HSE06": 54.5}, "coverage": "4.39 × (O replaced by NH) per nm²", "energy_of_the_change_from_the_bare_film_eV": {"for": "each (O replaced by NH)", "r²SCAN+rVV10": 1.023, "r²SCAN": 1.053, "PBEsol": 0.937, "LDA": 0.936, "one-shot HSE06": 0.967, "methods_agree_on_the_sign": "yes"}}, "r²SCAN+rVV10_stress": {"about": "The film's stress beyond its crystal's, as the mean of its two faces. It's positive where a face would shrink, and x is along the cell's first axis.", "surface_stress_N_per_m": {"xx": 2.85, "yy": 2.99, "xy": 0.25}}, "levels_eV": {"the_top's_vacuum_over_the_bottom's": {"r²SCAN+rVV10": 0.0, "r²SCAN": 0.0, "PBEsol": 0.0, "LDA": 0.0}, "about_the_edges": "Against the vacuum beside each face. The film's own edges are its last filled and first empty levels, wherever in the film they lie. The crystal's edges are those of the bulk, placed by the mean potential at the middle layers' cations, so they leave out surface states and confinement.", "the_film's_own_edges": {"r²SCAN+rVV10": {"top": {"ionisation_energy": 5.97, "electron_affinity": 2.06}, "bottom": {"ionisation_energy": 5.98, "electron_affinity": 2.07}, "gap": 3.91}, "one-shot HSE06": {"top": {"ionisation_energy": 6.62, "electron_affinity": 1.62}, "bottom": {"ionisation_energy": 6.62, "electron_affinity": 1.62}, "gap": 5.0}}, "the_crystal's_edges": {"r²SCAN+rVV10": {"top": {"ionisation_energy": 6.41, "electron_affinity": 2.07}, "bottom": {"ionisation_energy": 6.41, "electron_affinity": 2.07}, "gap": 4.34}, "one-shot HSE06": {"top": {"ionisation_energy": 7.16, "electron_affinity": 1.61}, "bottom": {"ionisation_energy": 7.16, "electron_affinity": 1.61}, "gap": 5.55}}, "change_in_the_crystal's_ionisation_energy_from_the_bare_film_as_the_faces'_mean": {"r²SCAN+rVV10": -1.01, "one-shot HSE06": -1.01, "methods_agree_on_the_sign": "yes"}}, "r²SCAN+rVV10_structure": {"about": "Coordinations are Hoppe's effective ones, with their weighted bond lengths. An anion's charge is Bader's, with its hydrogens'. A face's anions are those down to 1.2 Å under its outer layer of cations.", "space_group_within_0.05_A": "P-1", "its_cut_leaves_two_like_faces": true, "the_crystal": {"coordination": 6.8, "bond_A": 2.151, "bader_charge_e": 2.68, "anions": ["8 O on 3 cations at 2.12 Å, -1.34 e", "8 O on 4 cations at 2.19 Å, -1.35 e"]}, "layers_of_cations_from_the_top": {"coordination": [5.8, 6.8, 6.8, 6.8, 5.8], "bond_A": [2.14, 2.156, 2.151, 2.156, 2.14], "bader_charge_e": [2.61, 2.66, 2.68, 2.66, 2.61]}, "spacings_between_them_A": [2.95, 2.962, 2.962, 2.95], "their_changes_from_the_crystal's_percent": [-0.3, 0.1, 0.1, -0.3], "each_face's_anions_and_any_foreign_ones_inside": {"top": ["2 NH on 3 cations at 2.30 Å, -1.25 e", "1 NH2 on 2 cations at 2.30 Å, -0.63 e", "2 O on 2 cations at 2.01 Å, -1.28 e", "6 O on 3 cations at 2.16 Å, -1.34 e", "4 O on 4 cations at 2.19 Å, -1.35 e"], "bottom": ["2 NH on 3 cations at 2.30 Å, -1.25 e", "1 NH2 on 2 cations at 2.30 Å, -0.63 e", "2 O on 2 cations at 2.01 Å, -1.28 e", "6 O on 3 cations at 2.16 Å, -1.34 e", "4 O on 4 cations at 2.19 Å, -1.35 e"], "inside": ["2 N on 4 cations at 2.13 Å, -1.63 e"]}, "cell_A": [[7.318, 0.0, 0.0], [0.251, 12.445, 0.0], [0.0, 0.0, 30.2]], "fractional_positions": {"H": "0.5279 0.1530 0.7680; 0.4940 0.0252 0.7651; 0.2327 0.2863 0.7612; 0.7080 0.7806 0.7598; 0.4719 0.9826 0.2402; 0.9471 0.4771 0.2388; 0.6855 0.7382 0.2349; 0.6517 0.6103 0.2320", "N": "0.4999 0.0929 0.7464; 0.2410 0.2843 0.7273; 0.7286 0.7702 0.7265; 0.2174 0.6113 0.6170; 0.9625 0.1520 0.3831; 0.4512 0.9930 0.2735; 0.9389 0.4791 0.2727; 0.6798 0.6705 0.2536", "O": "0.6124 0.4897 0.7292; 0.8882 0.9931 0.7288; 0.7530 0.2639 0.7258; 0.2160 0.7545 0.7208; 0.2562 0.9541 0.7081; 0.9939 0.5049 0.7047; 0.9927 0.1660 0.6767; 0.4823 0.6694 0.6765; 0.4799 0.1965 0.6682; 0.6146 0.9583 0.6676; 0.9644 0.6965 0.6675; 0.3478 0.4563 0.6653; 0.7375 0.3720 0.6544; 0.9865 0.9130 0.6403; 0.0974 0.3239 0.6323; 0.3582 0.8246 0.6304; 0.2413 0.0849 0.6284; 0.7172 0.5799 0.6265; 0.7387 0.1141 0.6220; 0.7198 0.7805 0.6069; 0.4773 0.3298 0.5914; 0.9732 0.4975 0.5783; 0.4720 0.9941 0.5774; 0.9674 0.0240 0.5695; 0.4793 0.5263 0.5690; 0.8494 0.2856 0.5660; 0.0935 0.7908 0.5653; 0.2246 0.1928 0.5580; 0.4658 0.7449 0.5408; 0.5974 0.1479 0.5331; 0.8377 0.6489 0.5319; 0.7264 0.9114 0.5305; 0.2106 0.4097 0.5278; 0.2237 0.9431 0.5214; 0.7123 0.4366 0.5180; 0.2119 0.6068 0.5071; 0.9677 0.1564 0.4930; 0.4672 0.3266 0.4820; 0.9562 0.8202 0.4786; 0.9691 0.3536 0.4722; 0.4535 0.8520 0.4696; 0.3420 0.1144 0.4681; 0.5822 0.6155 0.4669; 0.7141 0.0185 0.4593; 0.9551 0.5705 0.4420; 0.0863 0.9726 0.4348; 0.3303 0.4778 0.4340; 0.7005 0.2371 0.4310; 0.2124 0.7394 0.4305; 0.7079 0.7693 0.4226; 0.2066 0.2658 0.4217; 0.7025 0.4336 0.4086; 0.4602 0.9826 0.3932; 0.4412 0.6492 0.3780; 0.4626 0.1833 0.3735; 0.9384 0.6785 0.3716; 0.8217 0.9388 0.3697; 0.0824 0.4396 0.3677; 0.1934 0.8502 0.3597; 0.4424 0.3914 0.3456; 0.8320 0.3069 0.3347; 0.2156 0.0665 0.3326; 0.5651 0.8051 0.3324; 0.6998 0.5669 0.3318; 0.6976 0.0938 0.3236; 0.1872 0.5974 0.3233; 0.1860 0.2583 0.2954; 0.9234 0.8092 0.2920; 0.9638 0.0086 0.2792; 0.4268 0.4994 0.2742; 0.2915 0.7700 0.2712; 0.5672 0.2735 0.2708", "Zr": "0.9915 0.8552 0.7026; 0.5152 0.3559 0.7009; 0.2644 0.1176 0.6972; 0.7387 0.6078 0.6966; 0.7370 0.0997 0.6960; 0.9741 0.3376 0.6951; 0.4561 0.8370 0.6932; 0.2077 0.6083 0.6844; 0.9970 0.1788 0.6039; 0.4865 0.6775 0.6026; 0.7418 0.9415 0.6013; 0.2426 0.4441 0.5990; 0.4668 0.1669 0.5974; 0.9544 0.6687 0.5963; 0.2076 0.9310 0.5925; 0.7098 0.4293 0.5916; 0.4869 0.0056 0.5054; 0.9795 0.5071 0.5047; 0.7349 0.2678 0.5016; 0.2299 0.7698 0.5012; 0.9501 0.9934 0.4989; 0.4447 0.4953 0.4984; 0.1999 0.2561 0.4953; 0.6930 0.7578 0.4946; 0.4699 0.3339 0.4084; 0.9723 0.8325 0.4076; 0.2255 0.0944 0.4037; 0.7129 0.5964 0.4026; 0.9373 0.3194 0.4010; 0.4382 0.8217 0.3988; 0.6934 0.0859 0.3974; 0.1828 0.5848 0.3961; 0.9725 0.1547 0.3157; 0.7235 0.9263 0.3068; 0.2058 0.4258 0.3050; 0.4429 0.6636 0.3040; 0.4411 0.1552 0.3034; 0.9153 0.6457 0.3028; 0.6646 0.4071 0.2991; 0.1882 0.9077 0.2974"}}, "run_times": ["a crystal's r²SCAN+rVV10 relaxation in VASP, with steps from PET-MAD, 2 runs (12 to 24 atoms): 274 to 554 s each on 16 vCPUs (AMD EPYC).", "a search of the faces with the learned potential PET-MAD, 5 runs (120 to 128 atoms): 592 to 972 s each on 16 vCPUs (AMD EPYC, Intel Xeon).", "a film's r²SCAN+rVV10 relaxation in VASP, with steps from PET-MAD, 9 runs (120 to 128 atoms): 977 to 1,663 s each on 32 vCPUs (AMD EPYC, Intel Xeon).", "relaxations with the learned potential PET-MAD, 5 runs (120 to 128 atoms): 44 to 118 s each on 8 vCPUs (AMD EPYC, Intel Xeon).", "a film's single points in VASP, in r²SCAN+rVV10, r²SCAN, PBEsol and the LDA, with Bader's charges by critic2, 2 runs (120 to 128 atoms): 2,726 to 2,803 s each on 32 vCPUs (AMD EPYC, Intel Xeon).", "a film's one-shot HSE06 single point in VASP, after one in r²SCAN+rVV10, 2 runs (120 to 128 atoms): 7,432 to 8,864 s each on 32 vCPUs (AMD EPYC, Intel Xeon).", "a crystal's single points in VASP, in r²SCAN+rVV10, r²SCAN, PBEsol and the LDA, with Bader's charges by critic2 (24 atoms): 391 s on 8 vCPUs (AMD EPYC).", "a crystal's one-shot HSE06 single point in VASP, after one in r²SCAN+rVV10, 2 runs (24 atoms): 330 to 955 s each on 16 vCPUs (AMD EPYC).", "a crystal's single points in VASP, in r²SCAN+rVV10, r²SCAN, PBEsol and the LDA, with Bader's charges by critic2, 2 runs (12 to 24 atoms): 179 to 523 s each on 16 vCPUs (AMD EPYC).", "a crystal's one-shot HSE06 single point in VASP, after one in r²SCAN+rVV10 (12 atoms): 197 s on 8 vCPUs (AMD EPYC).", "a molecule's r²SCAN+rVV10 relaxation in VASP, and its single points in the other functionals, 2 runs (3 to 4 atoms): 344 to 457 s each on 16 vCPUs (AMD EPYC, Intel Xeon)."]}